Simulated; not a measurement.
{"formula": "TlCuTiSe3", "space_group": "P2_1/m", "property": "relaxed structure and formation energy", "method": {"name": "r²SCAN", "program": "our DFT code", "known_error": "On compounds other than oxides and halides in our tests, it missed measured formation enthalpies by 0.06 eV per atom and volumes by 1.6% on average. Its competing phases and elements may have used any of our builds. Put on one zero, their energies agreed within 0.13 meV per atom in nine of ten, but about one magnetic run in fifty ended in another state."}, "notes": ["A learned potential took the relaxation's first steps, and DFT finished it. No distortion of lower symmetry was looked for, except any that an order of spins or orbitals brings, so the crystal may be unstable against one.", "The values with spin–orbit coupling rest on a further run, with no atom moved. All the others leave it out. In our tests on six compounds, our DFT code and VASP differed by 0.01 eV per atom on average in the coupling's effect on the formation energy.", "The hull is built from a list of measured and predicted phases of these elements, in the same method. Most of those were relaxed by a learned potential and then loosely by DFT, which in a few left the potential's cell as it was.", "In our tests the cohesive energies of 22 transition metals missed by 0.4 eV per atom on average, and a compound carries its elements' errors in proportion.", "Without spin–orbit coupling, which lowers free atoms of Tl, Pb, Bi and Po, the cohesive energy is too high.", "A label such as Se1 counts that element's sites, in the structure's order.", "Our list of phases has no other structure of this formula, so none was compared.", "r²SCAN puts Cu's and Ag's filled d levels too high, so such a compound's gap is typically 0.6 to 1.1 eV too narrow, and can close."], "caution": "Some of these results are doubtful; see the notes after them.", "structure": {"cell": {"a": 8.206, "b": 3.749, "c": 9.846, "beta": 113.18}, "sites": [["Tl", "2e", 0.2332, 0.25, 0.2188], ["Cu", "2e", 0.4228, 0.25, 0.8971], ["Ti", "2e", 0.8014, 0.25, 0.3317], ["Se", "2e", 0.4039, 0.25, 0.6487], ["Se", "2e", 0.7446, 0.25, 0.0641], ["Se", "2e", 0.9588, 0.25, 0.6246]], "relaxed_in": "r²SCAN", "before_relaxation": {"source": "a calculated one, made by putting other elements into a structure from the Materials Project or the Crystallography Open Database and relaxing it with the learned potential PET-OMat", "space_group": "P2_1/m", "cell": {"a": 8.217, "b": 3.753, "c": 9.994, "beta": 113.54}, "sites": [["Tl", "2e", 0.2287, 0.25, 0.2185], ["Cu", "2e", 0.4226, 0.25, 0.897], ["Ti", "2e", 0.7988, 0.25, 0.3288], ["Se", "2e", 0.4059, 0.25, 0.6506], ["Se", "2e", 0.7485, 0.25, 0.0651], ["Se", "2e", 0.9572, 0.25, 0.6211]]}}, "values": {"formation_energy_eV_per_atom": -0.866, "energy_above_hull_meV_per_atom": 7, "cohesive_energy_eV_per_atom": 3.91, "band_gap_eV": 0.35, "gap_is_direct": false, "least_direct_gap_eV": 0.39, "density_g_per_cm3": 6.59, "volume_Å3_per_atom": 23.2, "magnetic_order": "none", "formation_energy_with_spin_orbit_eV_per_atom": -0.841, "band_gap_with_spin_orbit_eV": 0.3, "least_direct_gap_with_spin_orbit_eV": 0.37, "dimensions_of_bonding": 3, "is_polar": false, "nearest_neighbours_Å": {"Cu–Se": 2.39, "Ti–Se": 2.49, "Tl–Se": 3.21}, "neighbours": {"Tl": "7 Se at 3.21 to 3.69 Å and 2 Tl at 3.75 Å [1 more Se at 3.90 Å]", "Cu": "4 Se (1 at 2.39, 2 at 2.44 and 1 at 2.50 Å), 2 Cu at 2.68 Å and 2 Ti at 2.95 Å [CuSe₄ tetrahedron, angles 100 to 114°]", "Ti": "6 Se at 2.49 to 2.66 Å and 2 Cu at 2.95 Å [TiSe₆ octahedron, angles 79 to 103°]", "Se1": "1 Cu at 2.39 Å, 2 Ti at 2.58 Å and 2 Tl at 3.32 Å", "Se2": "3 Cu (2 at 2.44 and 1 at 2.50 Å), 1 Ti at 2.49 Å and 3 Tl (2 at 3.42 and 1 at 3.69 Å)", "Se3": "3 Ti (2 at 2.63 and 1 at 2.66 Å) and 2 Tl at 3.21 Å"}, "shortest_distances_of_other_pairs_Å": {"Ti–Ti": 3.75, "Tl–Cu": 3.91}, "lowest_mixture_of_other_formulas": [{"formula": "Tl2Cu2TiSe4", "space_group": "P4_2/mcm", "share_of_atoms": 0.75, "formation_energy_eV_per_atom": -0.732, "structure_is_by_analogy": true}, {"formula": "TiSe2", "space_group": "P-3m1", "share_of_atoms": 0.25, "formation_energy_eV_per_atom": -1.297, "structure_is_from": "the Materials Project"}], "energy_above_that_mixture_meV_per_atom": 7}, "notes_on_the_results": {"notes": ["With a gap as narrow as this crystal's, r²SCAN can put the wrong valley lowest, as it does in Ge.", "Through its 7 Se, Tl shares faces with 2 Tl and 1 Ti, edges with 2 Tl, 3 Cu and 1 Ti, and corners with 5 Cu and 8 Ti. Through its 4 Se, Cu shares edges with 3 Tl, 2 Cu and 2 Ti, and corners with 5 Tl, 2 Cu (Cu–Se–Cu 100°) and 1 Ti. Through its 6 Se, Ti shares a face with 1 Tl, edges with 1 Tl, 2 Cu and 4 Ti, and corners with 8 Tl and 1 Cu.", "The formation energy is relative to hcp Tl, fcc Cu, ω-Ti (lower in r²SCAN than its usual form) and trigonal Se.", "The relaxed crystal is itself among the listed phases, one from Alexandria.", "No moments survive from a start with parallel spins.", "The band gap is indirect, from the zone-boundary point k = (0.5, 0, −0.5) to a point near k = (0.26, 0, 0.04). The least direct gap lies at a point near k = (0.24, 0, −0.2). Here k is in the reciprocal axes of the conventional cell.", "Spin–orbit coupling changes the gap by at most a third, and on average narrows the direct gaps by under a third of the least one, so the bands are taken not to be inverted by it."]}, "run_times": {"relaxation_and_ground_state": ["The learned potential PET-MAD, first guess at the structure, which DFT may not use (12 atoms): 15 s on 4 vCPUs (AMD EPYC).", "Our DFT code, r²SCAN single point, 4 runs (12 atoms): from 11 s (48 k-points, spin-polarised, light settings) to 52 s (144 k-points) on 4 vCPUs, summing to 96 s.", "Our DFT code, r²SCAN relaxation, 2 runs (12 atoms): 21 s (140 k-points, 2 steps) and 33 s (72 k-points, 9 steps) on 4 vCPUs.", "Our DFT code, r²SCAN single point with band energies, 2 runs (12 atoms, 84 k-points): 16 s (bands at 150 k-points) and 22 s (bands at 44 k-points) on 16 vCPUs (Intel Xeon).", "Our DFT code, r²SCAN single point with band energies (12 atoms, 84 k-points, bands at 11 k-points): 23 s on 4 vCPUs (Intel Xeon).", "Our DFT code, r²SCAN single point (12 atoms, 48 k-points): 12 s on 4 vCPUs (Intel Xeon).", "Our DFT code, r²SCAN+SOC single point with band energies, 2 runs (12 atoms, 48 k-points): 11 s (with a search for the band edges over many further k-points) and 29 s (bands at 13 k-points) on 16 vCPUs.", "Together these used 34 vCPU-minutes."]}}